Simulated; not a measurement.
{"formula": "Mg2CdZnO4", "space_group": "I-42m", "property": "point defect", "of": {"defect": "Al on Zn's site"}, "method": {"name": "HSE06 supercell at one k-point, with the atoms held where r²SCAN left them after a search in PBEsol, and corrected for its size", "program": "VASP 6.6.1, with our DFT code for the band gap and the permittivities, and pydefect 0.10.1 for the correction"}, "notes": ["Charges from +1 to −1 were calculated, in a supercell of 80 atoms whose images lie 10.4 Å apart. There, at one mean-value k-point, away from Γ, VASP relaxed nine defect structures with PBEsol, and then, with r²SCAN, the best at each charge that the defect held. A relaxation stops, often at its first step in the second functional, once it is predicted to gain under 4 meV more in the first or 8 meV in the second, and that gain is counted. One that runs out of steps may have up to 50 meV left. The size correction (after Kumagai and Oba) uses a static permittivity of 7.2 to 7.5 by axis.", "Only the nearest neighbours are listed, so longer bonds may be left out.", "The remaining notes are on the crystal's structure and ground state.", "The gap of an oxide of Zn, Cd, In or tetravalent Sn in r²SCAN is often half the real one."], "caution": "Some of these results are doubtful; see the notes after them.", "values": {"host_band_gap_eV": 2.99, "stable_charges": [1, 0], "further_charges_may_be_stable": true, "transition_levels": [{"charges": "+1/0", "above_valence_band_eV": 2.92, "below_conduction_band_eV": 0.07, "kind": "shallow donor"}]}, "structure": {"cell": {"a": 4.707, "c": 9.241}, "sites": [["Mg", "4d", 0, 0.5, 0.25], ["Cd", "2a", 0, 0, 0], ["Zn", "2b", 0, 0, 0.5], ["O", "8i", 0.2304, 0.2304, 0.3649]], "relaxed_in": "r²SCAN", "starting_structure": "a calculated one from the Alexandria database"}, "ground_state": {"method": "r²SCAN", "program": "our DFT code", "energy_above_hull_meV_per_atom": 99, "magnetic_order": "none"}, "notes_on_the_results": {"notes": ["VASP then ran HSE06 on two of the defect's structures and on the perfect cell, with the atoms held. Those are the states that were stable in r²SCAN or might become so, and the hybrid hasn't tested any other charge. The valence-band top is the perfect cell's highest level, moved by r²SCAN's step from its k-point to the true top, and the gap of 3.0 eV is HSE06's by our DFT code.", "As the Fermi level rises through the gap, the defect's charge goes from +1 to 0. (+1/0) is shallow: no deeper state of its electron was found, and a hydrogen-like model with a calculated band mass of 0.28 free-electron masses binds it by roughly 0.071 eV. No negative state was found to be stable in the gap.", "Counting from the valence-band top, the study from r²SCAN's energies, in the same gap, has (+1/0) shallow, about 0.071 eV from the conduction-band bottom by a hydrogen-like model.", "At a charge of +1, it has 4 O at 1.80 Å, where Zn had 4 O at 1.98 Å.", "In HSE06 some of the charge is in a band at a charge of 0, so that state is left out.", "At a charge of −1 the extra electrons spread widely from each of the search's usual starting structures that settled in PBEsol, whose conduction band lies too low. So three distorted starting structures were relaxed again at a k-point where that band lies 1.02 eV higher. None gave a settled structure with those electrons localised in the gap. A DX centre isn't ruled out.", "These further numbers aren't settled. A state at a charge of 0 isn't counted, since some of the charge is in a band. If it is counted, then by HSE06's own states, at +1 and 0, (+1/0) lies 0.22 eV inside the conduction band. The energy of so spread an electron depends on the cell. At its one k-point, the perfect crystal's lowest empty level lies 0.63 eV above the conduction-band bottom, and the electron gains up to 0.13 eV by exchange with itself.", "A shallow level's depth isn't the hybrid's own, since the model takes its mass and permittivity from the study in r²SCAN. HSE06 often makes so wide a gap too narrow, by a few tenths of an eV or, in the widest, by over 2 eV, so levels may lie further from one edge or both than is given, and one just inside the true gap may be missed."], "on_the_method": {"known_error": "Twenty donors' levels were 0.13 eV from measured ones on average, but the eight deeper than 0.1 eV were 0.3 off and the worst 1.2."}}, "run_times": {"this_property": ["Our DFT code, r²SCAN single point (8 atoms, 5×5×5 k-mesh): 4 s on 4 vCPUs (AMD EPYC 9R45).", "Our DFT code, HSE06 single point with band energies (8 atoms, 5×5×5 k-mesh, bands at 1 k-point): 26 s on 16 vCPUs (Intel Xeon).", "Our DFT code, r²SCAN single point with band energies (8 atoms, 6×6×6 k-mesh, bands at 4 k-points): 7 s on 4 vCPUs (Intel Xeon).", "Our DFT code, r²SCAN DFPT Γ-point phonons, permittivity and Born charges with their ground state (8 atoms, 128 k-points, further k-points of its own for the field's response): 39 s on 4 vCPUs (AMD EPYC).", "pydefect, finite-size charge corrections, 9 runs: 2 to 3 s each on 4 vCPUs (AMD EPYC), summing to 23 s.", "Its runs, timed or not, include those on the perfect crystal, and the semilocal search for the defect's structures."]}}